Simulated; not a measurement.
{"formula": "YbSbO3", "space_group": "R-3", "property": "magnetic ground state among collinear orders", "method": {"name": "r²SCAN", "program": "dft", "known_error": "On compounds of Ce, Yb and the actinides in our tests, it told rightly whether a magnet has a net moment or is an antiferromagnet in 29 of 41, and gave moments to 30 of 43 that have no magnetic order. Its competing phases and elements may have used any of our builds. Put on one zero, their energies agreed within 0.13 meV per atom in nine of ten, but about one magnetic run in fifty ended in another state."}, "notes": ["The moments are spins alone, and a site's is that within a sphere whose radius is about 0.4 of its atom's shortest bond.", "The values with spin–orbit coupling rest on a further run, with no atom moved and the spins started along c. All the others leave it out.", "r²SCAN binds trivalent Yb too weakly, by about 0.6 eV for each Yb atom beyond its usual error, and divalent YbCl₂ by 0.4, in our tests against measurement. It also puts Yb's filled 4f levels too high, which narrows the gap of a compound of divalent Yb or closes it.", "Beside the open 4f shell of trivalent Ce, Eu or Yb, the gap in r²SCAN usually opens at the 4f levels, and was 4 to 8 times too narrow in our tests on five oxides."], "caution": "Some of these results are doubtful; see the notes after them.", "values": {"magnetic_order": "antiferromagnetic", "kind_of_order_is_decided_in_this_method": true, "net_moment_μB_per_formula_unit": 0.0, "site_moments_μB": {"Yb": [0.89, -0.89]}, "with_spin_orbit": {"sizes_of_spin_moments_μB": {"Yb": 0.81}}, "without_it_on_the_same_k_points": {"sizes_of_spin_moments_μB": {"Yb": 0.89}}, "list_of_orders": [{"order": "the ground state's order (spins opposed in all of the Yb–Yb pairs at 3.58 Å and all at 3.94 Å)", "energy_meV_per_magnetic_atom": -3.8}, {"order": "spins opposed in all of the Yb–Yb pairs at 3.58 Å and none at 3.94 Å", "energy_meV_per_magnetic_atom": -3.1}, {"order": "spins opposed in 2/3 of the Yb–Yb pairs at 3.58 Å and all at 3.94 Å", "energy_meV_per_magnetic_atom": -2.3}, {"order": "spins opposed in 1/3 of the Yb–Yb pairs at 3.58 Å and none at 3.94 Å", "energy_meV_per_magnetic_atom": -0.8}, {"order": "parallel spins", "energy_meV_per_magnetic_atom": 0}]}, "structure": {"cell": {"a": 5.988, "c": 14.574}, "sites": [["Yb", "6c", 0, 0, 0.1353], ["Sb", "6c", 0, 0, 0.3449], ["O", "18f", 0.0469, 0.4459, 0.4109]], "relaxed_in": "r²SCAN", "starting_structure": "a calculated one from the Alexandria database"}, "ground_state": {"method": "r²SCAN", "program": "dft", "energy_above_hull_meV_per_atom": 186}, "notes_on_the_results": {"notes": ["By their coarse meshes of k-points, the list's energies can be several meV off.", "The crystal's relaxation moved far from the starting structure.", "The crystal's relaxation began in space group R3 with 10 atoms in the primitive cell, and ended within 0.03 Å of the higher symmetry of space group R-3.", "Spins are opposed in all of the Yb–Yb pairs at 3.58 Å and in all at 3.94 Å. The spins form alternating (012) layers, 1.9 to 2.3 Å apart.", "This is the lowest state found from 17 collinear starts. The list's distances and energies, per Yb, are from rougher runs with fewer k-points, on one structure close to the final one. With the two compared states relaxed and with the full k-points, this state lies 3.8 meV per Yb below parallel spins. The list leaves out further states, from +0.6 up."]}}